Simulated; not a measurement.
{"formula": "PdAu5Zn8", "space_group": "I-4", "property": "relaxed structure and formation energy", "method": {"name": "r²SCAN", "program": "dft", "known_error": "On alloys and other crystals with few anions or none in our tests, it missed measured formation enthalpies by 0.05 eV per atom and volumes by 1.5% on average. Its competing phases and elements may have used any of our builds. Put on one zero, their energies agreed within 0.13 meV per atom in nine of ten, but about one magnetic run in fifty ended in another state."}, "notes": ["The values with spin–orbit coupling rest on a further run, with no atom moved. All the others leave it out.", "The hull is built from a list of measured and predicted phases of these elements, in the same method. Most of those were relaxed by a learned potential and then loosely by DFT, which in a few left the potential's cell as it was.", "In our tests the cohesive energies of 22 transition metals missed by 0.4 eV per atom on average, and a compound carries its elements' errors in proportion.", "The states at the Fermi level are averaged over about 0.1 eV.", "A label such as Au1 counts that element's sites, in the structure's order.", "The formation energy is relative to fcc Pd (ferromagnetic in r²SCAN, unlike the real metal; the moments lower that metal by about 10 meV per Pd atom), fcc Au and hcp Zn.", "Our list of phases has no other structure of this formula, so none was compared."], "values": {"formation_energy_eV_per_atom": -0.189, "energy_above_hull_meV_per_atom": 84, "cohesive_energy_eV_per_atom": 2.55, "band_gap_eV": 0.0, "states_at_fermi_level_per_eV_per_atom": 0.29, "unenhanced_sommerfeld_coefficient_mJ_per_K2_per_mol_of_atoms": 0.69, "density_g_per_cm3": 11.86, "volume_Å3_per_atom": 16.15, "magnetic_order": "none", "formation_energy_with_spin_orbit_eV_per_atom": -0.194, "band_gap_with_spin_orbit_eV": 0.0, "states_at_fermi_level_with_spin_orbit_per_eV_per_atom": 0.3, "dimensions_of_bonding": 3, "is_polar": false, "nearest_neighbours_Å": {"Pd–Zn": 2.58, "Au–Zn": 2.61}, "neighbours": {"Pd": "8 Zn (4 at 2.58 and 4 at 2.68 Å)", "Au1": "8 Zn (4 at 2.61 and 4 at 2.69 Å)", "Au2": "8 Zn at 2.62 to 2.74 Å", "Zn1": "1 Pd at 2.68 Å, 5 Au (4 at 2.69 and 1 at 2.74 Å) and 3 Zn (1 at 2.73, 1 at 2.79 and 1 at 2.90 Å)", "Zn2": "1 Pd at 2.58 Å, 5 Au (1 at 2.61, 2 at 2.62 and 2 at 2.67 Å) and 4 Zn at 2.79 to 3.19 Å"}, "shortest_distances_of_other_pairs_Å": {"Au–Au": 3.33, "Pd–Au": 3.58}, "lowest_mixture_of_other_formulas": [{"formula": "AuZn", "space_group": "P2_13", "share_of_atoms": 0.714, "formation_energy_eV_per_atom": -0.232, "structure_is_by_analogy": true}, {"formula": "PdZn3", "space_group": "I4/mmm", "share_of_atoms": 0.286, "formation_energy_eV_per_atom": -0.376, "structure_is_from": "the Materials Project"}], "energy_above_that_mixture_meV_per_atom": 84}, "structure": {"cell": {"a": 7.703, "c": 7.621}, "sites": [["Pd", "2a", 0, 0, 0], ["Au", "2c", 0, 0.5, 0.25], ["Au", "8g", 0.1202, 0.269, 0.6355], ["Zn", "8g", 0.0719, 0.1623, 0.3023], ["Zn", "8g", 0.0928, 0.3215, 0.9742]], "relaxed_in": "r²SCAN", "before_relaxation": {"source": "a calculated one from the Alexandria database", "space_group": "I-4", "cell": {"a": 7.821, "c": 7.692}, "sites": [["Pd", "2a", 0, 0, 0], ["Au", "2c", 0, 0.5, 0.25], ["Au", "8g", 0.1168, 0.2746, 0.6362], ["Zn", "8g", 0.0687, 0.1618, 0.3042], ["Zn", "8g", 0.096, 0.3179, 0.9779]]}}, "notes_on_the_results": {"notes": ["DFT reaches this structure both by itself and after a learned potential has taken the relaxation's first steps. No distortion of lower symmetry was looked for, except any that an order of spins or orbitals brings, so the crystal may be unstable against one.", "The AuZn in the mixture lies 10 meV per atom below a measured form, which is in space group Pm-3m (COD 1510322).", "No lower state came from starting with parallel spins."]}, "run_times": {"relaxation_and_ground_state": ["The learned potential PET-MAD, first guess at the structure, which DFT may not use (14 atoms): 6 s on 4 vCPUs (AMD EPYC).", "r²SCAN single point, 3 runs (14 atoms): from 21 s (192 k-points, light settings) to 31 s (45 k-points, spin-polarised) on 4 vCPUs (Intel Xeon), summing to 83 s.", "r²SCAN single point, 3 runs (14 atoms): from 10 s (192 k-points, spin-polarised, light settings) to 16 s (500 k-points) on 16 vCPUs (Intel Xeon), summing to 41 s.", "r²SCAN relaxation (14 atoms, 192 k-points, 8 steps): 28 s on 16 vCPUs (Intel Xeon).", "r²SCAN relaxation (14 atoms, 4×4×4 k-mesh, 4 steps): 21 s on 4 vCPUs (Intel Xeon).", "r²SCAN single point with band energies (14 atoms, 192 k-points, bands at 125 k-points): 26 s on 16 vCPUs (Intel Xeon).", "r²SCAN single point with density of states (14 atoms, 108 k-points, 864-point k-mesh for the density of states): 15 s on 16 vCPUs (Intel Xeon).", "r²SCAN+SOC single point with density of states (14 atoms, 108 k-points, 864-point k-mesh for the density of states): 80 s on 16 vCPUs (Intel Xeon).", "Together these used 58 vCPU-minutes."]}}